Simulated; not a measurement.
{"formula": "MgZn3Ga", "space_group": "P2_1/m", "property": "orbital make-up of the electronic states", "method": {"name": "r²SCAN, with Löwdin's projections of the states", "program": "our DFT code", "known_error": "In our tests on 61 crystals, our DFT code and VASP agreed within 0.05 eV on a centre and 1 point on a share nine times in ten, but another choice of orbitals often changes a share by 10 to 60% of itself, and typically moves a centre by 0.1 eV, or by 0.3 for an early metal's d and 0.7 for a metal's p."}, "notes": ["Our DFT code projects the states on free atoms' orbitals, made orthogonal by Löwdin's method, and our own script averages over energy, so counts and shares are approximate.", "A shell's centre is the mean energy of the middle 80% of its filled states, over all its element's atoms, and its marks are the means around their 10% and 90% points. Its count includes its share of the bonds, so a formally empty shell has one too.", "In our tests against measurement (in arXiv:1505.05245 and arXiv:2007.11150), r²SCAN put the d states of Zn and Cd 1.6 to 3.2 eV too high.", "Energies are from the Fermi level, and states are counted down to −17 eV. A shell may have gaps between its marks, so its centre is a mean and needn't be a level. Weight in a distant band can pull a mark far out, and the centre too.", "Densities of states are of both spins, and are converged to about 5%, except beside narrow peaks and in dips. Those at the Fermi level are averaged over about 0.1 eV, so beside a steep edge they take in its tail."], "caution": "Some of these results are doubtful; see the notes after them.", "values": {"filled_shells": {"Zn 3d": {"electrons_per_atom": 10.0, "centre_eV": -8.0, "lower_mark_eV": -8.5, "upper_mark_eV": -7.5}, "Ga 4s": {"electrons_per_atom": 1.6, "centre_eV": -6.92, "lower_mark_eV": -10.1, "upper_mark_eV": -2.2}, "Ga 4p": {"electrons_per_atom": 3.4, "centre_eV": -3.62, "lower_mark_eV": -8.0, "upper_mark_eV": -0.9}}, "states_at_the_fermi_level_per_eV_per_atom": 0.21, "mean_states_per_eV_per_atom_in_ranges_from_the_fermi_level": {"−1.5 to 0 eV": 0.26, "−0.3 to 0 eV": 0.2, "0 to 0.3 eV": 0.25, "0 to 1.5 eV": 0.3}, "shares_at_the_fermi_level_percent": {"Ga 4p": 23, "Ga 4s": 5, "Zn 3d": 2, "the rest": 70}, "states_at_the_fermi_level_per_eV_per_atom_of_its_element": {"Zn 3d": 0.006, "Ga 4s": 0.052, "Ga 4p": 0.24}}, "structure": {"cell": {"a": 5.085, "b": 5.396, "c": 6.534, "beta": 111.63}, "sites": [["Mg", "2e", 0.216, 0.25, 0.2073], ["Zn", "2e", 0.7666, 0.25, 0.6556], ["Zn", "4f", 0.2349, 0.0083, 0.6659], ["Ga", "2e", 0.6251, 0.25, 0.977]], "relaxed_in": "r²SCAN", "starting_structure": "a calculated one from the Alexandria database"}, "ground_state": {"method": "r²SCAN", "program": "our DFT code", "energy_above_hull_meV_per_atom": 77, "magnetic_order": "none"}, "notes_on_the_results": {"notes": ["Within 1.5 eV of the Fermi level the density of states, per eV and atom and averaged over about 0.1 eV, is highest (0.35) at +0.80 eV. Within 1.5 eV of the Fermi level it is lowest (0.19) at −0.15 eV.", "The rest of the states lies in shells that aren't named, such as most elements' outer s, or in no orbital, as between the atoms. At the Fermi level it is so large that the named shells are a poor description. Most metals' empty p shells aren't projected on, so their neighbours' counts and shares take in part of that weight."]}, "run_times": {"this_property": ["Our DFT code, r²SCAN single point with density of states (10 atoms, 336 k-points, 1,848-point k-mesh for the density of states): 39 s on 16 vCPUs (Intel Xeon)."]}}